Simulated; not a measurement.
{"formula": "Pd8AuIn2", "space_group": "C2/m", "property": "plasma frequency and Fermi velocity", "method": {"name": "r²SCAN", "program": "The DFT code and BoltzTraP2 26.3.1", "known_error": "In our tests on 28 metals, its plasma frequencies missed the measured ones by 13% in the median and were mostly too high, most of all in the magnets Fe and FeSn, at 1.7 and 2.6 times the measured."}, "notes": ["BoltzTraP2 interpolated the bands from 7352 irreducible k-points. The sums over the Fermi surface are at 300 K, without spin–orbit coupling. The plasma frequency is Drude's, unscreened. All electrons are taken to have one mean free path λ, which isn't calculated. Correlations that make electrons heavier are left out."], "values": {"plasma_frequency_eV": 4.78, "rms_fermi_velocity_1e5_m_per_s": 6.01, "resistivity_times_mean_free_path_1e-16_ohm_m2": 14.1, "lowest_plasma_frequency_eV": 4.2, "highest_plasma_frequency_eV": 5.19, "resistivity_times_mean_free_path_along_best_axis_1e-16_ohm_m2": 12.8, "resistivity_times_mean_free_path_along_worst_axis_1e-16_ohm_m2": 16.5}, "structure": {"cell": {"a": 14.166, "b": 4.09, "c": 6.366, "beta": 107.5}, "sites": [["Pd", "4i", 0.0948, 0, 0.4562], ["Pd", "4i", 0.1769, 0, 0.9099], ["Pd", "4i", 0.3575, 0, 0.807], ["Pd", "4i", 0.4599, 0, 0.2744], ["Au", "2a", 0, 0, 0], ["In", "4i", 0.2792, 0, 0.3421]], "relaxed_in": "r²SCAN", "starting_structure": "a calculated one from the Alexandria database"}, "ground_state": {"method": "r²SCAN", "program": "dft", "energy_above_hull_meV_per_atom": 36, "magnetic_order": "none"}, "notes_on_the_results": {"notes": ["The plasma frequency is 5.19 eV at 7° from the normal to the ab plane, 4.88 at 7° from a and 4.20 along b, with a root mean square of 4.78. On their own k-mesh, these sums have 0.39 states per eV and atom at the Fermi level.", "The resistivity times λ is 12.8 × 10⁻¹⁶ Ω m² at 4° from c, 13.7 at 4° from the normal to the bc plane and 16.5 along b, with a harmonic mean of 14.1."]}, "run_times": {"this_property": ["r²SCAN single point with band energies, 18 runs (11 atoms, 270 k-points): from 14 s (bands at 121 k-points) to 39 s (bands at 914 k-points) on 16 vCPUs, summing to 8.0 min.", "BoltzTraP2, band interpolation and Boltzmann transport, 4 runs (11 atoms, 8 bands): from 7 s (121 irreducible k-points) to 38 s (2,691 irreducible k-points) on 4 vCPUs (AMD EPYC), summing to 71 s.", "BoltzTraP2, band interpolation and Boltzmann transport (11 atoms, 8 bands, 7,352 irreducible k-points): 2.5 min on 32 vCPUs (Intel Xeon).", "Together these used 3.5 vCPU-hours."]}}